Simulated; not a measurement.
{"formula": "Ti4NiSi", "space_group": "P4/mcc", "property": "magnetic moments under pressure", "method": {"name": "r²SCAN, from cells of slightly less and more volume with the shape and atoms relaxed, at 0 K", "program": "dft", "known_error": "In our tests of r²SCAN on three strongly magnetic metals, the net moment's fall with pressure was within 12% of the measured one in two of them, but three times too small in YFe₂, and in 29 crystals whose d ln m/d ln V was 1 or more, another meta-GGA found no magnetic order in half, and typically differed by a factor of two in the rest."}, "caution": "The crystal's structure or ground state is in some doubt; see the notes after the results.", "structure": {"cell": {"a": 6.095, "c": 4.926}, "sites": [["Ti", "8m", 0.155, 0.3379, 0], ["Ni", "2a", 0, 0, 0.25], ["Si", "2c", 0.5, 0.5, 0.25]], "relaxed_in": "r²SCAN", "starting_structure": "a calculated one from the Alexandria database"}, "values": {"log_moment_slope_with_log_volume": 4.5, "hydrostatic_bulk_modulus_GPa": 137}, "ground_state": {"method": "r²SCAN", "program": "dft", "energy_above_hull_meV_per_atom": 32, "magnetic_order": "antiferromagnetic"}, "notes_on_the_results": {"notes": ["With 2% less and more volume (steps of 0.02 in ln V), and the shape and atoms relaxed, in the same magnetic order, the pressure changes by +2.84 and −2.65 GPa, which is a bulk modulus of 137 GPa. Each 1% of volume changes a by 0.33% and c by 0.34%.", "The integral of the spin density's size, which is 0.47 μB per atom, changes by −9.52% when squeezed and by +8.47% when stretched, so d ln m/d ln V is 4.50.", "The remaining notes are on the crystal's structure and ground state.", "DFT often gives a metal weak moments that the real one lacks, so this one's may not be real."]}, "run_times": {"this_property": ["r²SCAN relaxation in a fixed cell, 5 runs (12 atoms, 448 k-points, spin-polarised): from 22 s (1 step) to 47 s (4 steps) on 16 vCPUs (AMD EPYC), summing to 2.6 min."]}}